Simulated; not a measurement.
{"formula": "Y4PTeSe2", "space_group": "P2/m", "property": "relaxed structure and formation energy", "method": {"name": "r²SCAN+rVV10", "program": "dft"}, "notes": ["A learned potential took the relaxation's first steps, and DFT finished it. No distortion of lower symmetry was looked for, except any that an order of spins or orbitals brings, so the crystal may be unstable against one.", "The values with spin–orbit coupling rest on a further run, with no atom moved. All the others leave it out.", "The hull is built from a list of measured and predicted phases of these elements, in the same method. Most of those were relaxed by a learned potential and then loosely by DFT, which in a few left the potential's cell as it was.", "In our tests the cohesive energies of 22 transition metals missed by 0.4 eV per atom on average, and a compound carries its elements' errors in proportion.", "The states at the Fermi level are averaged over about 0.1 eV.", "A label such as Y1 counts that element's sites, in the structure's order.", "Our list of phases has no other structure of this formula, so none was compared."], "values": {"formation_energy_eV_per_atom": -1.918, "energy_above_hull_meV_per_atom": 42, "cohesive_energy_eV_per_atom": 5.52, "band_gap_eV": 0.0, "states_at_fermi_level_per_eV_per_atom": 0.36, "unenhanced_sommerfeld_coefficient_mJ_per_K2_per_mol_of_atoms": 0.85, "density_g_per_cm3": 5.62, "volume_Å3_per_atom": 24.83, "magnetic_order": "none", "formation_energy_with_spin_orbit_eV_per_atom": -1.915, "band_gap_with_spin_orbit_eV": 0.0, "states_at_fermi_level_with_spin_orbit_per_eV_per_atom": 0.36, "dimensions_of_bonding": 3, "is_polar": false, "nearest_neighbours_Å": {"Y–P": 2.77, "Y–Se": 2.81, "Y–Te": 3.02}, "neighbours": {"Y1": "1 P at 2.77 Å, 3 Se (2 at 2.81 and 1 at 3.08 Å) and 2 Te at 3.03 Å [YPSe₃Te₂ octahedron, angles 84 to 94°]", "Y2": "2 P at 2.80 Å, 3 Se (1 at 2.83 and 2 at 3.04 Å) and 1 Te at 3.02 Å [YP₂Se₃Te octahedron, angles 85 to 94°]", "P": "6 Y (2 at 2.77 and 4 at 2.80 Å)", "Te": "6 Y (2 at 3.02 and 4 at 3.03 Å)", "Se1": "6 Y (4 at 2.81 and 2 at 2.83 Å)", "Se2": "6 Y (4 at 3.04 and 2 at 3.08 Å)"}, "shortest_distances_of_other_pairs_Å": {"Y–Y": 3.83}, "lowest_mixture_of_other_formulas": [{"formula": "Y2PSe", "space_group": "R-3m", "share_of_atoms": 0.5, "formation_energy_eV_per_atom": -2.07, "structure_is_by_analogy": true}, {"formula": "Y2TeSe", "space_group": "P6_3/mmc", "share_of_atoms": 0.5, "formation_energy_eV_per_atom": -1.85, "structure_is_by_analogy": true}], "energy_above_that_mixture_meV_per_atom": 42}, "structure": {"cell": {"a": 7.08, "b": 4.089, "c": 7.263, "beta": 109.16}, "sites": [["Y", "2m", 0.2551, 0, 0.7813], ["Y", "2n", 0.238, 0.5, 0.2222], ["P", "1a", 0, 0, 0], ["Te", "1f", 0, 0.5, 0.5], ["Se", "1e", 0.5, 0.5, 0], ["Se", "1g", 0.5, 0, 0.5]], "relaxed_in": "r²SCAN+rVV10", "before_relaxation": {"source": "a calculated one from the Alexandria database", "space_group": "P2/m", "cell": {"a": 7.117, "b": 4.112, "c": 7.319, "beta": 109.08}, "sites": [["Y", "2m", 0.2546, 0, 0.7823], ["Y", "2n", 0.2364, 0.5, 0.2211], ["P", "1a", 0, 0, 0], ["Te", "1f", 0, 0.5, 0.5], ["Se", "1e", 0.5, 0.5, 0], ["Se", "1g", 0.5, 0, 0.5]]}}, "notes_on_the_results": {"notes": ["Through its 1 P, 2 Te and 3 Se, Y1 shares edges with 12 Y, and corners with 6 Y (Y–P/Se/Te–Y 180°). Through its 2 P, 1 Te and 3 Se, Y2 shares edges with 12 Y, and corners with 6 Y (Y–P/Se/Te–Y 180°).", "The formation energy is relative to hcp Y (ferromagnetic in r²SCAN+rVV10, unlike the real metal; the moments lower that metal by about 40 meV per Y atom), black P (measured enthalpies usually start from red P or else from white P, which lies higher), trigonal Te and trigonal Se.", "No lower state came from starting with parallel spins."], "on_the_method": {"known_error": "On compounds with a large volume per atom in our tests, it missed measured formation enthalpies by 0.06 eV per atom and volumes by 1.7% on average. Its competing phases and elements may have used any of our builds. Put on one zero, their energies agreed within 0.13 meV per atom in nine of ten, but about one magnetic run in fifty ended in another state."}}, "run_times": {"relaxation_and_ground_state": ["The learned potential PET-MAD, first guess at the structure, which DFT may not use (8 atoms): 13 s on 4 vCPUs (Intel Xeon).", "r²SCAN+rVV10 single point, 2 runs (8 atoms): 11 s (168 k-points, light settings) and 17 s (54 k-points, spin-polarised) on 4 vCPUs (AMD EPYC).", "r²SCAN+rVV10 single point, 3 runs (8 atoms): from 8 s (168 k-points, spin-polarised, light settings) to 9 s (420 k-points) on 16 vCPUs (AMD EPYC), summing to 25 s.", "r²SCAN+rVV10 relaxation (8 atoms, 200 k-points, 5 steps): 12 s on 16 vCPUs (AMD EPYC).", "r²SCAN+rVV10 single point with band energies (8 atoms, 240 k-points, bands at 324 k-points): 17 s on 16 vCPUs (AMD EPYC).", "r²SCAN+rVV10 single point with density of states (8 atoms, 96 k-points, 768-point k-mesh for the density of states): 10 s on 16 vCPUs (AMD EPYC).", "r²SCAN+rVV10+SOC single point with density of states (8 atoms, 96 k-points, 768-point k-mesh for the density of states): 29 s on 16 vCPUs (AMD EPYC).", "Together these used 28 vCPU-minutes."]}}